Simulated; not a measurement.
{"formula": "Cs2Li3GaO4", "space_group": "Ibam", "property": "spin–orbit splittings at the band edges", "method": {"name": "r²SCAN with spin–orbit coupling", "program": "dft", "known_error": "In our tests on 11 semiconductors with no atom heavier than tellurium, r²SCAN's split-off energies were typically 5% under the measured ones (in Carrier and Wei, arXiv:cond-mat/0403409), while its gaps are usually too narrow, and its spin splittings have had only one test against measurement (Sakano et al., arXiv:1205.3005)."}, "notes": ["The bands, and so the gap, were made self-consistent with spin–orbit coupling, with no atom moved.", "The crystal has an inversion, which with time reversal keeps every level twofold, so no band's spins are split.", "Coordinates of k are in the reciprocal axes of the conventional cell.", "The remaining notes are on the crystal's structure and ground state.", "The gap in r²SCAN is typically 20 to 30% too narrow, by our tests."], "structure": {"cell": {"a": 5.021, "b": 9.987, "c": 11.854}, "sites": [["Cs", "8j", 0.2394, 0.1276, 0], ["Li", "4a", 0, 0, 0.25], ["Li", "8g", 0, 0.2404, 0.25], ["Ga", "4b", 0.5, 0, 0.25], ["O", "16k", 0.2329, 0.3822, 0.1765]], "relaxed_in": "r²SCAN", "starting_structure": "a calculated one from the Materials Project"}, "values": {"r²SCAN_gap_without_the_coupling_eV": 4.63, "r²SCAN_gap_with_the_coupling_eV": 4.63, "valence_top_at": "near k = (0.34, 0.29, 0)", "conduction_bottom_at": "Γ", "valence_spin_splitting_meV": 0, "valence_spin_splitting_coefficient_α_eV_Å": 0, "conduction_spin_splitting_meV": 0, "conduction_spin_splitting_coefficient_α_eV_Å": 0}, "ground_state": {"method": "r²SCAN", "program": "dft", "energy_above_hull_meV_per_atom": 0, "magnetic_order": "none"}, "notes_on_the_results": {"notes": ["Without the coupling, neither edge is a threefold level that lies clear of the other bands, so no split-off energy is given."]}, "run_times": {"this_property": ["r²SCAN+SOC single point with band energies (20 atoms, 45 k-points, with a search for the band edges over many further k-points): 13 s on 16 vCPUs (AMD EPYC)."]}}